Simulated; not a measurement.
{"formula": "Tl2VHCl6", "space_group": "P2_1/c", "property": "effective masses", "method": {"name": "r²SCAN+U+rVV10 without spin–orbit coupling or phonons, as the bare bands' conductivity masses, averaged over each edge's carriers at 300 K", "program": "The DFT code and BoltzTraP2 26.3.1"}, "notes": ["A carrier's mass is the harmonic mean over directions.", "The distance to the next band is the least at one k-point, among the states within 0.1 eV of the edge.", "A density-of-states mass is that of one band with both spins which would hold as many carriers.", "The moments are held in their order, which a real crystal may have lost at 300 K. Another order, even of nearly the same energy, can halve or double a heavy mass.", "These masses can depend strongly on the U, and with the same U two codes differed by a quarter in one of our tests. Real carriers in such a crystal may hop as small polarons, which are left out.", "Coordinates of k are in the reciprocal axes of the conventional cell.", "The remaining notes are on the crystal's structure and ground state.", "In our tests on five chlorides and bromides, the gap in r²SCAN with a U was up to 1.5 eV too narrow.", "r²SCAN+U+rVV10 can choose the wrong magnetic order, or give one to a crystal that really has none."], "caution": "Some of these results are doubtful; see the notes after them.", "values": {"electron_mass_mₑ": 6.2, "electron_masses_by_direction_mₑ": {"along [101]": 2.3, "along b": 42, "at 19° from [10−1]": 50}, "electron_density_of_states_mass_mₑ": 7.0, "effective_density_of_conduction_states_at_300_K_per_cm3": 4.6e+20, "conduction_bottom_at": "Γ", "distance_to_the_next_conduction_band_of_its_spin_eV": 0.0, "distance_to_the_conduction_bottom_of_the_other_spin_eV": 1.21, "hole_mass_mₑ": 3.7, "hole_masses_by_direction_mₑ": {"at 10° from a": 2.4, "along b": 4.1, "at 10° from the normal to the ab plane": 6.6}, "hole_density_of_states_mass_mₑ": 3.4, "effective_density_of_valence_states_at_300_K_per_cm3": 1.6e+20, "valence_top_at": "near k = (0.41, 0, −0.3)", "distance_to_the_next_valence_band_of_its_spin_eV": 0.0, "distance_to_the_valence_top_of_the_other_spin_eV": 0.47}, "structure": {"cell": {"a": 6.26, "b": 10.401, "c": 8.528, "beta": 112.72}, "sites": [["Tl", "4e", 0.4852, 0.2148, 0.6136], ["V", "2a", 0, 0, 0], ["H", "2b", 0.5, 0, 0], ["Cl", "4e", 0.11, 0.7192, 0.5338], ["Cl", "4e", 0.2675, 0.0382, 0.8549], ["Cl", "4e", 0.2864, 0.0502, 0.2693]], "relaxed_in": "r²SCAN+U+rVV10 (U = 1 eV on V)", "starting_structure": "a calculated one from the Alexandria database"}, "ground_state": {"method": "r²SCAN+U+rVV10", "program": "dft", "energy_above_hull_meV_per_atom": 29, "magnetic_order": "ferromagnetic", "kind_of_order_is_decided_in_this_method": false}, "notes_on_the_results": {"notes": ["The gap of these bands, 1.39 eV, is well under HSE06's, 2.52, but HSE06 can overstate the gaps of such compounds, so either may be the nearer.", "The remaining notes are on the crystal's structure and ground state.", "The crystal's relaxation moved far from the starting structure.", "The magnetic order is undecided, since the lowest states are too close to rank with confidence.", "The gap depends on the order: in r²SCAN+U+rVV10 and on the same k-points, another state, with opposed spins and no net moment, has a gap that is 0.09 eV wider."], "on_the_method": {"known_error": "We have no test on magnets or on bands as narrow as its electrons' and holes', whose masses depend strongly on the functional and the U, and whose real carriers often hop as small polarons."}}, "run_times": {"this_property": ["r²SCAN+U+rVV10 single point with band energies, 6 runs (20 atoms, 96 k-points, spin-polarised): from 24 s (bands at 40 k-points) to 1.8 min (bands at 320 k-points) on 16 vCPUs (Intel Xeon), summing to 6.9 min.", "BoltzTraP2, band interpolation and Boltzmann transport (20 atoms, 8 bands, 433 irreducible k-points): 4 s on 4 vCPUs (AMD EPYC).", "Together these used 1.8 vCPU-hours."]}}